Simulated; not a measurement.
{"material": "amorphous Ba₀.₆Ta₀.₄O₁.₆ on monolayer MoSe₂", "family": "amorphous insulators on monolayer channels", "design": {"channel": "MoSe2", "host": "Ba", "guest": "Ta", "share": 0.4, "nitrogen": 0}, "what": "one periodic stack of amorphous Ba₀.₆Ta₀.₄O₁.₆ and monolayer MoSe₂, with two interfaces", "formula": "Ba27Mo12Ta18H8O76Se24", "method": "A stack is periodic, with one perfect trigonal prismatic sheet of 12 formula units between the two faces of a film of the insulator. The film was melted and quenched alone by the learned potential PET-MAD, with every mass set to 25 u, and four hydrogens on each face, which extra anions balance (two H₂O in an oxide). Restraints kept it within 21 Å, the anions apart, and each hydrogen on an anion near its face. That potential, with D3's dispersion, laid the sheet on the film and set the stack's height. Then r²SCAN+rVV10 relaxed its atoms for up to about eight steps at Γ, and r²SCAN at one other k-point lined up the sheet and the film's middle by the potentials at their atoms. The insulator's edges are medians over 6 cells of the glass alone, which PET-MAD quenched and r²SCAN relaxed. They are from PBE0 with 1/ε∞ of exact exchange, in one snapshot of PET-MAD's zero-point and 300 K vibrations. The sheet is cut from the 2H crystal, as r²SCAN+rVV10 relaxes that. Its edges are the free sheet's in HSE06, each moved as spin–orbit coupling moves r²SCAN's. The code is our DFT code, but for the crystal, the spin–orbit shifts and the glass's ε∞, which are VASP's.", "check_against_measurements": {"summary": "This method failed its check, against 20 barriers for holes by photoemission on MoS₂ and WS₂ of one or more layers. A change of insulator was 1.31 eV off (root mean square), where 0.5 was allowed and predicting no change gives 1.28. The values were 1.0 eV off, and the worst, one each of TiO₂ and ZnO, 2.5 eV. Three changes of channel on silica were 0.95 eV off, against 0.57. Six conduction edges by internal photoemission were from 0.4 eV too low to 1.4 eV too high. These figures are from before hydrogen was tethered to the anions in the melt. The channel's gap, which the barrier for electrons subtracts, is unchecked, as are the density, the permittivity and the bonds.", "properties": {}}, "caveats": ["The barriers rest on the dipoles of the film's faces, which the potential and the assumed amount of hydrogen set, and the standard errors leave that out. The potential feels no long-range field, and nothing keeps a film unpolarised. So a stack's barriers are for the film's middle, between faces whose own can differ by 2 eV. An insulator that is grown on a sheet may meet it quite differently, and its screening of the sheet's gap isn't included.", "A stack has a gap if r²SCAN gives it over 0.3 eV at its one k-point. The others are averaged in, and the mean is unsound if they are the majority.", "By our own rule, a cell is partly crystallised if its cations' strongest Bragg peak is over half a perfect crystal's. Glassy ones have 0.15 to 0.4 of it, and some lie between.", "The hybrid's gaps of these glasses can miss those of real films by about 2 eV either way. Silica's is 9.9 eV against a measured 8.9 (Afanas'ev and Stesmans, 2000).", "The quick quench leaves defects in some films, such as molecules of water, or silicon with under four anions."], "this_stack": {"electron_barrier_ev": 2.474, "hole_barrier_ev": 1.639, "r2scan_gap_at_one_k_point_ev": 1.733}, "mean_of_all_stacks": {"electron_barrier_ev": 3.203, "hole_barrier_ev": 0.907, "percent_with_a_gap": 100.0}, "partly_crystallised": false, "strongest_bragg_peak_of_the_cations": 0.229, "closest_pair_across_without_hydrogen": {"atoms": "Se–O", "angstrom": 2.72}, "hydrogens_on_no_anion": 0, "oxygens_with_two_or_more_hydrogens": 1, "quench_ps": 14.7, "structure_from_learned_potential": {"lattice_angstrom": [[11.46, 0.0, 0.0], [-5.73, 9.924, 0.0], [0.0, 0.0, 27.617]], "sites_fractional": [["Mo", 0.189, 0.6571, 0.0498], ["Se", 0.8555, 0.3248, 0.9911], ["Se", 0.8548, 0.3227, 0.1098], ["Mo", 0.3542, 0.9896, 0.0501], ["Se", 0.0208, 0.6558, 0.9903], ["Se", 0.0223, 0.6576, 0.11], ["Mo", 0.1865, 0.1555, 0.0505], ["Se", 0.8541, 0.8235, 0.9895], ["Se", 0.8541, 0.8238, 0.1097], ["Mo", 0.3563, 0.4912, 0.0493], ["Se", 0.0218, 0.1572, 0.99], ["Se", 0.0194, 0.1566, 0.1099], ["Mo", 0.5217, 0.824, 0.0494], ["Se", 0.1889, 0.49, 0.9899], ["Se", 0.1911, 0.4915, 0.1087], ["Mo", 0.5214, 0.3219, 0.0509], ["Se", 0.1878, 0.99, 0.9903], ["Se", 0.1856, 0.9878, 0.1096], ["Mo", 0.6883, 0.6578, 0.05], ["Se", 0.3544, 0.3205, 0.9913], ["Se", 0.3542, 0.324, 0.11], ["Mo", 0.8538, 0.9897, 0.0497], ["Se", 0.5224, 0.6575, 0.9895], ["Se", 0.5216, 0.6577, 0.1095], ["Mo", 0.6876, 0.1557, 0.0497], ["Se", 0.3543, 0.8239, 0.9899], ["Se", 0.3553, 0.8237, 0.1098], ["Mo", 0.8557, 0.4907, 0.0506], ["Se", 0.5205, 0.1564, 0.9902], ["Se", 0.5215, 0.155, 0.1094], ["Mo", 0.0196, 0.8226, 0.0496], ["Se", 0.6877, 0.4887, 0.9916], ["Se", 0.6885, 0.4909, 0.1104], ["Mo", 0.0228, 0.3243, 0.05], ["Se", 0.6881, 0.9904, 0.9894], ["Se", 0.6877, 0.9899, 0.1098], ["O", 0.7615, 0.0769, 0.2511], ["Ba", 0.0518, 0.2276, 0.7464], ["O", 0.4444, 0.8407, 0.5474], ["O", 0.4611, 0.3935, 0.5913], ["O", 0.6402, 0.4381, 0.5171], ["O", 0.9883, 0.9531, 0.769], ["O", 0.9363, 0.1157, 0.8364], ["O", 0.3072, 0.7306, 0.6302], ["O", 0.3467, 0.1182, 0.1943], ["O", 0.0648, 0.0912, 0.6727], ["Ba", 0.7751, 0.7895, 0.3849], ["Ta", 0.847, 0.5169, 0.3689], ["Ba", 0.9782, 0.6074, 0.6351], ["O", 0.7992, 0.5624, 0.4368], ["Ba", 0.4113, 0.9813, 0.4666], ["O", 0.7605, 0.7116, 0.5319], ["O", 0.0124, 0.5549, 0.3939], ["O", 0.2078, 0.3744, 0.2789], ["O", 0.2144, 0.9166, 0.6345], ["Ba", 0.294, 0.4846, 0.6311], ["O", 0.818, 0.3675, 0.3315], ["O", 0.7541, 0.0613, 0.3866], ["O", 0.7917, 0.1308, 0.6041], ["Ta", 0.6274, 0.5586, 0.5608], ["Ta", 0.2885, 0.8547, 0.5887], ["O", 0.2725, 0.7256, 0.2421], ["O", 0.3619, 0.2762, 0.6758], ["Ta", 0.9318, 0.9235, 0.6516], ["Ba", 0.1757, 0.7967, 0.3216], ["O", 0.7114, 0.5565, 0.6189], ["Ba", 0.7571, 0.6768, 0.7453], ["O", 0.5846, 0.3902, 0.7259], ["O", 0.8744, 0.9803, 0.4672], ["Ta", 0.9661, 0.5338, 0.7772], ["O", 0.1405, 0.7511, 0.5489], ["Ta", 0.1988, 0.5186, 0.2483], ["O", 0.9201, 0.3523, 0.7828], ["O", 0.1469, 0.6598, 0.7803], ["O", 0.4482, 0.3978, 0.442], ["O", 0.886, 0.5311, 0.719], ["O", 0.635, 0.4099, 0.3753], ["O", 0.2798, 0.4557, 0.7337], ["Ba", 0.24, 0.1381, 0.5943], ["O", 0.6599, 0.2457, 0.2127], ["Ta", 0.4851, 0.1578, 0.2372], ["O", 0.3286, 0.0484, 0.3803], ["O", 0.0716, 0.9325, 0.2813], ["Ta", 0.6115, 0.4047, 0.4452], ["O", 0.5146, 0.6425, 0.5619], ["Ta", 0.1815, 0.0529, 0.4049], ["O", 0.5934, 0.2987, 0.8681], ["O", 0.6802, 0.0616, 0.4927], ["Ba", 0.0467, 0.5331, 0.483], ["O", 0.7604, 0.8162, 0.2957], ["O", 0.0215, 0.3659, 0.6595], ["O", 0.9631, 0.9317, 0.5853], ["O", 0.7778, 0.7934, 0.8385], ["Ba", 0.3233, 0.1857, 0.8633], ["Ba", 0.644, 0.2238, 0.5548], ["O", 0.0995, 0.5406, 0.2964], ["O", 0.9554, 0.7931, 0.6812], ["O", 0.4016, 0.6, 0.2292], ["Ba", 0.652, 0.547, 0.8712], ["O", 0.5169, 0.6601, 0.3605], ["O", 0.9624, 0.2768, 0.4523], ["Ba", 0.0264, 0.3352, 0.3528], ["Ba", 0.5879, 0.1569, 0.3521], ["O", 0.5194, 0.702, 0.4608], ["Ta", 0.9387, 0.9544, 0.8325], ["O", 0.4721, 0.9985, 0.7302], ["Ba", 0.1636, 0.1555, 0.2302], ["O", 0.0719, 0.5054, 0.8734], ["Ta", 0.8178, 0.0997, 0.4491], ["O", 0.0357, 0.8811, 0.4011], ["O", 0.1624, 0.1962, 0.3835], ["O", 0.4848, 0.8032, 0.7806], ["O", 0.9171, 0.9766, 0.2129], ["O", 0.5162, 0.5446, 0.6846], ["O", 0.3846, 0.4426, 0.8839], ["O", 0.6286, 0.1057, 0.8137], ["O", 0.0945, 0.2607, 0.5721], ["O", 0.4695, 0.2652, 0.2836], ["Ba", 0.5438, 0.8297, 0.2833], ["Ta", 0.8988, 0.8398, 0.2536], ["Ba", 0.5059, 0.8022, 0.6923], ["O", 0.6197, 0.2857, 0.6418], ["Ba", 0.7238, 0.9115, 0.5566], ["Ba", 0.2276, 0.0039, 0.726], ["Ta", 0.5457, 0.3943, 0.656], ["O", 0.3067, 0.7168, 0.4636], ["O", 0.3847, 0.0305, 0.5585], ["O", 0.3985, 0.8448, 0.8667], ["Ba", 0.9897, 0.8342, 0.4989], ["O", 0.3917, 0.8117, 0.3697], ["Ba", 0.3163, 0.5839, 0.8236], ["O", 0.2502, 0.5235, 0.5312], ["Ba", 0.8369, 0.2565, 0.8683], ["Ba", 0.1379, 0.7749, 0.8666], ["O", 0.2099, 0.0738, 0.4717], ["Ta", 0.3981, 0.6747, 0.4034], ["Ba", 0.6924, 0.2382, 0.7241], ["O", 0.3153, 0.9745, 0.8109], ["O", 0.4652, 0.0114, 0.2733], ["O", 0.0745, 0.9633, 0.8723], ["O", 0.5118, 0.524, 0.7925], ["Ta", 0.4116, 0.4054, 0.7438], ["Ta", 0.9592, 0.2839, 0.6001], ["O", 0.2931, 0.2412, 0.7754], ["O", 0.5937, 0.2362, 0.4514], ["O", 0.2552, 0.5005, 0.4006], ["O", 0.8812, 0.5905, 0.8204], ["Ba", 0.4048, 0.3993, 0.3425], ["O", 0.7553, 0.8816, 0.6638], ["O", 0.8685, 0.6909, 0.218], ["O", 0.07, 0.4393, 0.2024], ["Ta", 0.4029, 0.682, 0.515], ["Ta", 0.4675, 0.9542, 0.7972], ["O", 0.8833, 0.6522, 0.3265], ["O", 0.9237, 0.4032, 0.566], ["Ba", 0.2054, 0.3117, 0.4769], ["Ba", 0.8659, 0.4727, 0.2378], ["H", 0.8197, 0.0516, 0.2328], ["H", 0.4342, 0.5386, 0.2234], ["H", 0.7378, 0.1312, 0.2305], ["H", 0.3147, 0.7735, 0.2128], ["H", 0.4643, 0.8445, 0.8883], ["H", 0.0844, 0.502, 0.9079], ["H", 0.3518, 0.4429, 0.916], ["H", 0.5901, 0.2309, 0.8462]]}, "structure_after_r2scan": {"lattice_angstrom": [[11.46, 0.0, 0.0], [-5.73, 9.924, 0.0], [0.0, 0.0, 27.617]], "sites_fractional": [["Mo", 0.2286, 0.6329, 0.0507], ["Se", 0.8958, 0.2997, 0.9914], ["Se", 0.8946, 0.2988, 0.111], ["Mo", 0.394, 0.9653, 0.0495], ["Se", 0.0615, 0.6316, 0.9903], ["Se", 0.0619, 0.6361, 0.1103], ["Mo", 0.2287, 0.1324, 0.0494], ["Se", 0.8936, 0.8002, 0.9884], ["Se", 0.8955, 0.8007, 0.1103], ["Mo", 0.3964, 0.4666, 0.0489], ["Se", 0.062, 0.1342, 0.9896], ["Se", 0.0623, 0.1317, 0.1101], ["Mo", 0.5621, 0.8003, 0.0502], ["Se", 0.2272, 0.4665, 0.9903], ["Se", 0.2321, 0.4665, 0.1101], ["Mo", 0.562, 0.2985, 0.0503], ["Se", 0.2288, 0.9664, 0.9888], ["Se", 0.2255, 0.9638, 0.1091], ["Mo", 0.7299, 0.6345, 0.0497], ["Se", 0.3968, 0.2989, 0.9896], ["Se", 0.3948, 0.3, 0.1098], ["Mo", 0.895, 0.9662, 0.0495], ["Se", 0.5629, 0.635, 0.9897], ["Se", 0.5623, 0.6327, 0.11], ["Mo", 0.7272, 0.1321, 0.0504], ["Se", 0.3945, 0.7981, 0.9901], ["Se", 0.3954, 0.8005, 0.1106], ["Mo", 0.8953, 0.4666, 0.0508], ["Se", 0.5616, 0.1324, 0.9896], ["Se", 0.5593, 0.1305, 0.1102], ["Mo", 0.0596, 0.7997, 0.0486], ["Se", 0.7293, 0.4656, 0.9903], ["Se", 0.7279, 0.4676, 0.1104], ["Mo", 0.0629, 0.3, 0.0508], ["Se", 0.7279, 0.9669, 0.9897], ["Se", 0.7292, 0.9662, 0.1106], ["O", 0.8035, 0.1174, 0.269], ["Ba", 0.0382, 0.2302, 0.7463], ["O", 0.4189, 0.843, 0.5448], ["O", 0.4568, 0.4033, 0.5878], ["O", 0.6325, 0.4462, 0.5131], ["O", 0.9713, 0.9532, 0.7723], ["O", 0.9273, 0.1226, 0.839], ["O", 0.2979, 0.7402, 0.6303], ["O", 0.3459, 0.1093, 0.1904], ["O", 0.0591, 0.0931, 0.6746], ["Ba", 0.7472, 0.7829, 0.3985], ["Ta", 0.8209, 0.5118, 0.3629], ["Ba", 0.9426, 0.5993, 0.6336], ["O", 0.7777, 0.5599, 0.4309], ["Ba", 0.392, 0.9852, 0.4677], ["O", 0.7334, 0.72, 0.5172], ["O", 0.9855, 0.5472, 0.3881], ["O", 0.2016, 0.3782, 0.2734], ["O", 0.1931, 0.9193, 0.6356], ["Ba", 0.2772, 0.4941, 0.6295], ["O", 0.7925, 0.3633, 0.325], ["O", 0.7225, 0.0536, 0.3885], ["O", 0.7718, 0.1383, 0.6051], ["Ta", 0.6121, 0.5718, 0.5525], ["Ta", 0.2676, 0.8578, 0.5898], ["O", 0.2796, 0.7404, 0.2508], ["O", 0.3597, 0.3021, 0.6719], ["Ta", 0.9174, 0.9291, 0.6537], ["Ba", 0.1539, 0.7785, 0.3294], ["O", 0.7016, 0.5944, 0.6111], ["Ba", 0.7437, 0.6867, 0.7488], ["O", 0.5707, 0.3997, 0.7232], ["O", 0.8631, 0.9986, 0.4696], ["Ta", 0.9583, 0.544, 0.7787], ["O", 0.1186, 0.7524, 0.5504], ["Ta", 0.2024, 0.5317, 0.2464], ["O", 0.9135, 0.3621, 0.7817], ["O", 0.1382, 0.676, 0.7803], ["O", 0.4314, 0.4026, 0.4412], ["O", 0.8724, 0.5438, 0.7225], ["O", 0.6101, 0.4039, 0.3717], ["O", 0.271, 0.4596, 0.7309], ["Ba", 0.228, 0.1497, 0.5972], ["O", 0.658, 0.2875, 0.2052], ["Ta", 0.4908, 0.1727, 0.2321], ["O", 0.3037, 0.0367, 0.3803], ["O", 0.0711, 0.9326, 0.2905], ["Ta", 0.5922, 0.4037, 0.4423], ["O", 0.4917, 0.646, 0.5575], ["Ta", 0.1575, 0.0471, 0.4028], ["O", 0.58, 0.3031, 0.8691], ["O", 0.6633, 0.0716, 0.4951], ["Ba", 0.0193, 0.5374, 0.4789], ["O", 0.7576, 0.8194, 0.3076], ["O", 0.0042, 0.3773, 0.6568], ["O", 0.9378, 0.935, 0.5868], ["O", 0.7639, 0.7996, 0.8432], ["Ba", 0.3102, 0.1907, 0.8618], ["Ba", 0.625, 0.2342, 0.5557], ["O", 0.0858, 0.5357, 0.2922], ["O", 0.9354, 0.7938, 0.6821], ["O", 0.4089, 0.6163, 0.2321], ["Ba", 0.6387, 0.5486, 0.8735], ["O", 0.5015, 0.6573, 0.3605], ["O", 0.9397, 0.2853, 0.4482], ["Ba", 0.9979, 0.3233, 0.3455], ["Ba", 0.5612, 0.1506, 0.3511], ["O", 0.4962, 0.704, 0.4589], ["Ta", 0.9261, 0.9592, 0.836], ["O", 0.4597, 0.0085, 0.7306], ["Ba", 0.1689, 0.1484, 0.2363], ["O", 0.0748, 0.5118, 0.8723], ["Ta", 0.7961, 0.1075, 0.4493], ["O", 0.0117, 0.8741, 0.4057], ["O", 0.1408, 0.1916, 0.3799], ["O", 0.4806, 0.8153, 0.7805], ["O", 0.9129, 0.9811, 0.2273], ["O", 0.5202, 0.5702, 0.6824], ["O", 0.3719, 0.4453, 0.8846], ["O", 0.6198, 0.1183, 0.8132], ["O", 0.076, 0.2634, 0.5717], ["O", 0.442, 0.2554, 0.2794], ["Ba", 0.5514, 0.8424, 0.2877], ["Ta", 0.8944, 0.8388, 0.2653], ["Ba", 0.4976, 0.8119, 0.6921], ["O", 0.6538, 0.3484, 0.6399], ["Ba", 0.7016, 0.9171, 0.5567], ["Ba", 0.2006, 0.985, 0.7286], ["Ta", 0.5466, 0.4288, 0.6524], ["O", 0.2823, 0.7178, 0.4595], ["O", 0.3659, 0.0358, 0.5609], ["O", 0.3945, 0.8549, 0.8667], ["Ba", 0.9823, 0.855, 0.5044], ["O", 0.3854, 0.8176, 0.3668], ["Ba", 0.3117, 0.591, 0.8211], ["O", 0.2234, 0.5253, 0.5287], ["Ba", 0.8276, 0.2683, 0.8672], ["Ba", 0.133, 0.7813, 0.8693], ["O", 0.194, 0.0804, 0.4688], ["Ta", 0.3799, 0.6749, 0.4009], ["Ba", 0.6825, 0.2544, 0.722], ["O", 0.3071, 0.9825, 0.8129], ["O", 0.4995, 0.0361, 0.2655], ["O", 0.0639, 0.9671, 0.8742], ["O", 0.496, 0.5186, 0.7921], ["Ta", 0.3976, 0.4019, 0.7417], ["Ta", 0.9405, 0.2893, 0.5982], ["O", 0.278, 0.239, 0.7723], ["O", 0.5725, 0.2349, 0.4498], ["O", 0.2356, 0.5012, 0.3955], ["O", 0.8728, 0.5913, 0.8251], ["Ba", 0.3847, 0.3995, 0.3405], ["O", 0.7486, 0.901, 0.6701], ["O", 0.8645, 0.7059, 0.2208], ["O", 0.0906, 0.4752, 0.1949], ["Ta", 0.3755, 0.6842, 0.5123], ["Ta", 0.4601, 0.9648, 0.7974], ["O", 0.8697, 0.6508, 0.3204], ["O", 0.904, 0.4048, 0.5622], ["Ba", 0.1804, 0.3124, 0.4726], ["Ba", 0.8725, 0.4931, 0.2341], ["H", 0.8455, 0.0738, 0.2503], ["H", 0.4409, 0.5557, 0.2236], ["H", 0.7658, 0.1516, 0.2456], ["H", 0.3254, 0.7978, 0.2236], ["H", 0.4634, 0.8492, 0.8847], ["H", 0.0937, 0.4995, 0.9053], ["H", 0.333, 0.4451, 0.9156], ["H", 0.5771, 0.2338, 0.848]]}, "definitions": "The barrier for holes is the channel's valence edge less the insulator's, and that for electrons is the insulator's conduction edge less the channel's. By our own rule, the glass's valence edge passes over one filled level for every 20 anions, which in oxides usually puts it 0.2 to 0.7 eV under the highest, and with nitrogen can put it further. Its conduction edge passes over up to as many empty levels that are spread over fewer than ten atoms.", "run_times": ["r²SCAN and HSE06 on the channel in our DFT code, 2 runs (3 to 12 atoms): 10 to 58 s each on 16 vCPUs (AMD EPYC).", "melt, quench and vibrations of the glass with PET-MAD, 6 runs (91 atoms): 1,327 to 1,896 s each on 4 vCPUs (AMD EPYC).", "r²SCAN relaxation of the glass in our DFT code, 6 runs (91 atoms): 195 to 1,430 s each on 16 vCPUs (AMD EPYC, Intel Xeon).", "levels of the glass in our DFT code, once with HSE06 and twice with dielectric-dependent PBE0, 6 runs (91 atoms): 225 to 419 s each on 16 vCPUs (AMD EPYC).", "melt and quench of the film with PET-MAD, 16 runs (129 atoms): 1,557 to 2,532 s each on 4 vCPUs (AMD EPYC).", "relaxation of the sheet on the film with PET-MAD and D3, 16 runs (165 atoms): 388 to 920 s each on 4 vCPUs (AMD EPYC).", "r²SCAN+rVV10 relaxation of the stack in our DFT code, 16 runs (165 atoms): 110 to 252 s each on 16 vCPUs (AMD EPYC, Intel Xeon)."]}